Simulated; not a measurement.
{"formula": "TiPd6In5", "space_group": "Cmmm", "property": "electric field gradients and quadrupole couplings", "method": {"name": "r²SCAN", "program": "our DFT code", "known_error": "In our tests on 74 crystals, 83 quadrupole couplings of various elements lay typically 10% from the measured ones, and within 25% four times in five, though small ones can be far off."}, "notes": ["The gradients are for atoms at rest. Vzz is the tensor's principal value of largest size. A coupling is the size of eQVzz/h, for the isotope's tabulated quadrupole moment Q (Stone, IAEA, INDC(NDS)-0833, 2021). A site's number counts its element's sites in the structure's order.", "Spin–orbit coupling is left out, which can move the gradients at and beside In. In our tests it moved some heavy elements' by next to nothing, and Bi's in Bi₂Se₃ by over half."], "caution": "Some of these results are doubtful; see the notes after them.", "values": {"sites": {"Ti": {"Vzz_1e21_V_per_m2": 0.78, "asymmetry": 0.12, "isotope": "49Ti", "quadrupole_coupling_size_MHz": 4.64, "highest_NQR_line_MHz": 0.993}, "Pd1": {"Vzz_1e21_V_per_m2": 1.62, "asymmetry": 0.86, "isotope": "105Pd", "quadrupole_coupling_size_MHz": 25.8, "highest_NQR_line_MHz": 6.98}, "Pd2": {"Vzz_1e21_V_per_m2": 2.98, "asymmetry": 0.57, "isotope": "105Pd", "quadrupole_coupling_size_MHz": 47.6, "highest_NQR_line_MHz": 13.5}, "In1": {"Vzz_1e21_V_per_m2": -10.5, "asymmetry": 0.52, "Vzz_axis": "along c", "isotope": "115In", "quadrupole_coupling_size_MHz": 196, "highest_NQR_line_MHz": 31.9}, "In2": {"Vzz_1e21_V_per_m2": 4.62, "asymmetry": 0.01, "Vzz_axis": "along c", "isotope": "115In", "quadrupole_coupling_size_MHz": 86.3, "highest_NQR_line_MHz": 14.4}, "In3": {"Vzz_1e21_V_per_m2": 1.5, "asymmetry": 0.93, "Vzz_axis": "along b", "isotope": "115In", "quadrupole_coupling_size_MHz": 28.0, "highest_NQR_line_MHz": 4.32}}}, "structure": {"cell": {"a": 4.585, "b": 13.753, "c": 6.521}, "sites": [["Ti", "2a", 0, 0, 0], ["Pd", "4l", 0, 0.5, 0.2335], ["Pd", "8n", 0, 0.1611, 0.244], ["In", "2d", 0, 0, 0.5], ["In", "4i", 0, 0.333, 0], ["In", "4j", 0, 0.3349, 0.5]], "relaxed_in": "r²SCAN", "starting_structure": "a calculated one from the Alexandria database"}, "ground_state": {"method": "r²SCAN", "program": "our DFT code", "energy_above_hull_meV_per_atom": 8, "magnetic_order": "none"}, "notes_on_the_results": {"notes": ["At In3, a coarser mesh of k-points changes the gradient by 5%.", "By Löwdin's projections, In1's p orbital along the axis of Vzz holds 0.96 electrons, and the two across it 0.71 each on average; In2's p orbital along the axis of Vzz holds 0.70 electrons, and the two across it 0.80 each on average; In3's p orbital along the axis of Vzz holds 0.73 electrons, and the two across it 0.72 each on average. These counts move charge from anions to cations, so they compare only between sites with like neighbours, and to about 0.03 electron. In our tests such counts followed large changes of a gradient, but not always those of about 10%.", "The gradient at Pd1 and Pd2 is what is left of large parts that cancel. In our repeats of gradients over 0.3 × 10²¹ V/m² that passed our other checks, our DFT code's and VASP's sizes differed by over a quarter at 3 of 36 sites of Pd and 12 of 55 of Pt.", "At Ti, Pd1 and Pd2, a coarser mesh of k-points may change the gradient by up to a quarter, or by 0.04 × 10²¹ V/m² where it is small.", "Where the asymmetry is near 1, Vzz's sign and axis say little.", "The remaining notes are on the crystal's structure and ground state.", "The crystal's relaxation began in space group P2/m with 12 atoms in the primitive cell, and ended within 0.03 Å of the higher symmetry of space group Cmmm."]}, "run_times": {"this_property": ["Our DFT code, r²SCAN single point with electric field gradients, 2 runs (12 atoms): 19 s (440 k-points) and 31 s (900 k-points) on 16 vCPUs (AMD EPYC).", "Our DFT code, r²SCAN single point (12 atoms, 440 k-points): 25 s on 16 vCPUs (AMD EPYC).", "Together these used 20 vCPU-minutes."]}}